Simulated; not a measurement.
{"property": "core-level binding energies and their shifts (XPS)", "surface": "bare Cu(111)", "species": "SnI4 (tin tetraiodide), after a reaction on the surface. It is split into I2Sn (bonded to the surface's Cu) and 2 × I (bonded to the surface's Cu). Within the adsorbate 2 I–Sn bonds opened.", "structure_from": "r²SCAN+rVV10 in our DFT code relaxed it, after a search with a learned potential. That search was for the whole adsorbate and met this product on the way, so other products may lie lower, and the barrier to it wasn't calculated. In that functional it lies at -5.41 eV from the clean slab and the free adsorbate.", "series": ["Core levels of the products of the adsorption of compounds of Sn on bare Cu(111), changing the ligands", "Core levels of the products of the adsorption of the compounds MI4 on bare Cu(111), changing the central atom M", "Core levels of the products of the adsorption of SnI4 on the metals, nitrides and oxides that meet in selective deposition, changing the surface"], "slab": "The slab was cut from the bulk crystal, with 4 atomic layers. The lowest 2 are held at the bulk's places. Here its cell has 64 Cu, Sn and 4 I in all, on 0.88 nm², which makes 1.14 of the added species per nm².", "definition": "A binding energy is the energy that takes one electron out of that atom's core shell, with the other electrons relaxed and the nuclei held, as in the main line of an X-ray photoelectron spectrum (XPS). It counts from the Fermi level. For a shift from a gas, the clean face's work function is added. A shift is this line less the other, so that a positive one is a higher binding energy. Its initial-state part is the change in the depth of the shell's Kohn–Sham level without a hole, and its final-state part is the rest, which is negative where the hole is better screened. Satellites, multiplets and vibrations are left out.", "method": "Plane-wave PAW DFT in VASP 6.6.1, in r²SCAN, RPBE and PBEsol, all on that one structure, with a cutoff of 450 eV, real-space projectors, Gaussian smearing of 0.15 eV, a shifted 4×4 mesh, and the Coulomb kernel cut off across the vacuum. The PAW files are Cu, Sn_d and I. Each energy is the difference of two self-consistent total energies, with and without the hole (ΔSCF). The hole is spherical and has no spin, and the rest of the core is frozen. The runs have no spin. The electron goes to the Fermi level. Our own classical correction, for a charge and its mirror image with the calculated dipole, takes out the repulsion of the hole's periodic images. Charges are Bader's, from critic2, and count the hole's own. They're only a rough guide to a shift, since a hole makes its atom's basin swell, and the border between two atoms of one element moves easily. So a species' gain of Bader electrons overstates what the hole draws from the slab, most of all where its atom is bonded to the surface. A bond here is a distance within about 0.4 Å of the sum of two covalent radii.", "scale": "The calculation gives only differences, so each functional is made to match one measured line of each element, which no shift depends on: Sn 3d5/2 at 484.9 eV from the Fermi level in white tin (as given by the X-Ray Data Booklet); I 3d5/2 at 627.56 eV in HI gas (as given by Beach, 1985); Cu 2p3/2 at 932.7 eV from the Fermi level in copper (as given by the X-Ray Data Booklet).", "known_errors": "Our lab check was on faces of metals, clean and with atoms or small molecules. r²SCAN missed 19 measured shifts of the substrate's own top atoms by 0.07 eV on average, or 20% of their mean size (RPBE by 0.06 eV and PBEsol by 0.06 eV), and by 0.1 at most, and had the right sign in 15 of the 15 of 0.2 eV or more. It missed 34 binding energies by 0.20 eV on average, or 0.05% (RPBE by 0.26 eV and PBEsol by 0.27 eV), and by 0.7 at most. In a change of those from one species or surface to another it missed by 0.29 eV, or 23% of the changes' mean size. That met our own marks. It had no case like this one, with such a species on this sort of substrate, so these values' errors may be larger. The scale of Sn is set in a metallic crystal, and carries over to other materials less well. On such scales r²SCAN's binding energies of gases were off from measurements by -0.1 to +0.1 eV for Sn, -1.2 to -0.3 eV for Ti, -1.1 to -0.3 eV for Cr, +0.3 to +0.4 eV for Fe and +0.2 to +0.9 eV for Co (at most 0.3%), and no other element was tested. A distance between such a line and another element's has that error too, and shifts between like compounds should be surer. On the molecules by which we chose the PAW files, r²SCAN's shifts differed on average from those of all-electron PySCF, whose whole core relaxes, by 0.03 eV for Sn (1%; 5 molecules; 0.17 eV in the final-state part alone), 0.05 eV for I (1%; 3 molecules; 0.32 eV in the final-state part alone) and 0.09 eV for Cu (16%; 3 molecules; 0.10 eV in the final-state part alone). In tests on Al, Cu or Ru, a line moved by 0.02 eV on average and 0.07 at most with the holes twice as far apart, at the same coverage (6 holes, in PBEsol); by 0.01 eV on average and 0.02 at most with a finer k-mesh (6 holes, in PBEsol); by 0.04 eV on average and 0.14 at most with a cutoff of 600 eV and exact projectors (6 holes, in r²SCAN). At the top of a tall species the holes' distance moved one by 0.11 eV. No thicker slab of a metal was tested. No shift of a surface species from a free molecule was checked against measurements, and such a one also has the error of the face's vacuum level. The lines are for this coverage, and include the field of the species in the other cells. In three PBEsol tests outside metals, a quarter of the coverage moved a line by 0.14 to 0.37 eV, or 14 to 27% of the species' change to the vacuum level. A line also depends on its structure: bonds 0.02 Å shorter moved one molecule's Hf 4f by 0.22 eV.", "substrate": {"about": "Its own lines are of a hole in a supercell of 64 atoms of the bulk crystal, at the slab's calculated lattice. The scales' crystals have lattices of their own, so even a pure metal's line can differ a little from the one that sets its scale.", "binding_energy_eV": {"Cu 2p3/2": {"r²SCAN": 932.8, "RPBE": 932.81, "PBEsol": 932.81}}, "clean_face's_work_function_eV": {"r²SCAN": 4.85, "RPBE": 4.61, "PBEsol": 4.92}, "work_function_with_the_species_in_r²SCAN_eV": 4.47}, "lines": [{"line": "Sn 3d5/2", "atom": "Sn1", "which_is": "Sn, bonded to 3 Cu of the surface", "atoms_like_it_with_itself": 1, "bond_lengths_ang": {"surface Cu": [2.58, 2.88, 2.89]}, "height_over_the_clean_face's_outermost_heavy_atom_ang": 2.3, "binding_energy_eV": {"r²SCAN": 485.64, "RPBE": 485.58, "PBEsol": 485.57}, "shifts": [{"from": "free SnI4's Sn bonded to 4 I", "eV": {"r²SCAN": -3.39, "RPBE": -3.35, "PBEsol": -3.15}, "initial-state_part_in_r²SCAN_eV": -1.0, "final-state_part_in_r²SCAN_eV": -2.39}], "in_r²SCAN": {"bader_charge_without_and_with_the_hole_e": [0.65, 0.43], "species'_gain_of_bader_electrons_with_the_hole": 1.12, "correction_for_the_hole's_images_already_included_eV": 0.0}}, {"line": "I 3d5/2", "atom": "I2", "which_is": "I, bonded to 3 Cu of the surface", "atoms_like_it_with_itself": 4, "bond_lengths_ang": {"surface Cu": [2.72, 2.72, 2.74]}, "height_over_the_clean_face's_outermost_heavy_atom_ang": 2.3, "binding_energy_eV": {"r²SCAN": 619.42, "RPBE": 619.5, "PBEsol": 619.49}, "shifts": [{"from": "free SnI4's I bonded to Sn", "eV": {"r²SCAN": -2.09, "RPBE": -2.16, "PBEsol": -1.95}, "initial-state_part_in_r²SCAN_eV": 0.32, "final-state_part_in_r²SCAN_eV": -2.41}], "in_r²SCAN": {"bader_charge_without_and_with_the_hole_e": [-0.35, 0.03], "species'_gain_of_bader_electrons_with_the_hole": 0.76, "range_of_the_like_atoms'_initial-state_shifts_from_this_one_eV": [-0.01, 0.2], "correction_for_the_hole's_images_already_included_eV": 0.0}}, {"line": "Cu 2p3/2", "atom": "Cu3", "which_is": "surface Cu bonded to 9 Cu, and to I and Sn of the species", "atoms_like_it_with_itself": 2, "bond_lengths_ang": {"Cu": "2.49 to 2.54", "species I": [2.77], "species Sn": [2.88]}, "height_over_the_clean_face's_outermost_heavy_atom_ang": 0.0, "binding_energy_eV": {"r²SCAN": 932.88, "RPBE": 932.88, "PBEsol": 932.88}, "shifts": [{"from": "the substrate's own line", "eV": {"r²SCAN": 0.08, "RPBE": 0.07, "PBEsol": 0.07}, "initial-state_part_in_r²SCAN_eV": 0.01, "final-state_part_in_r²SCAN_eV": 0.07}], "in_r²SCAN": {"bader_charge_without_and_with_the_hole_e": [0.01, 0.52], "correction_for_the_hole's_images_already_included_eV": 0.0}}, {"line": "Cu 2p3/2", "atom": "Cu4", "which_is": "surface Cu bonded to 9 Cu, and to I of the species", "atoms_like_it_with_itself": 10, "bond_lengths_ang": {"Cu": "2.49 to 2.53", "species I": [2.72]}, "height_over_the_clean_face's_outermost_heavy_atom_ang": 0.0, "binding_energy_eV": {"r²SCAN": 932.72, "RPBE": 932.72, "PBEsol": 932.72}, "shifts": [{"from": "the substrate's own line", "eV": {"r²SCAN": -0.08, "RPBE": -0.09, "PBEsol": -0.09}, "initial-state_part_in_r²SCAN_eV": -0.24, "final-state_part_in_r²SCAN_eV": 0.16}], "in_r²SCAN": {"bader_charge_without_and_with_the_hole_e": [0.06, 0.57], "range_of_the_like_atoms'_initial-state_shifts_from_this_one_eV": [-0.03, 0.04], "correction_for_the_hole's_images_already_included_eV": 0.0}}, {"line": "Cu 2p3/2", "atom": "Cu5", "which_is": "surface Cu bonded to 9 Cu, and to Sn of the species", "atoms_like_it_with_itself": 1, "bond_lengths_ang": {"Cu": "2.43 to 2.53", "species Sn": [2.58]}, "height_over_the_clean_face's_outermost_heavy_atom_ang": -0.1, "binding_energy_eV": {"r²SCAN": 933.03, "RPBE": 933.03, "PBEsol": 933.02}, "shifts": [{"from": "the substrate's own line", "eV": {"r²SCAN": 0.23, "RPBE": 0.22, "PBEsol": 0.21}, "initial-state_part_in_r²SCAN_eV": 0.22, "final-state_part_in_r²SCAN_eV": 0.01}], "in_r²SCAN": {"bader_charge_without_and_with_the_hole_e": [-0.13, 0.36], "correction_for_the_hole's_images_already_included_eV": 0.0}}], "agreement_of_the_functionals": {"shifts_whose_sign_they_agree_on": 3, "shifts_whose_sign_they_disagree_on": 0, "other_shifts_within_0.1_eV_of_zero_in_one_or_more": 2, "their_mean_span": "0.10 eV, or 8% of the shifts' mean size"}, "clean_face's_top_atoms'_binding_energies_in_r²SCAN_eV": ["Cu bonded to 9 Cu, 0.0 Å deep: 932.48", "Cu bonded to 12 Cu, 2.0 Å deep: 932.77"], "structure": {"about": "In Å, with z along the outward normal. The atoms with lines are numbered, and the rest of the species and the slab's nearest atoms follow.", "cell_ang": [[10.07, 0.0, 0.0], [-5.035, 8.721, 0.0], [0.0, 0.0, 19.0]], "atoms": ["Sn1 0.00 0.00 0.00", "I2 2.53 -2.42 0.01", "Cu3 1.24 1.25 -2.27", "Cu4 -2.53 -0.92 -2.29", "Cu5 -0.01 -0.91 -2.41", "I -2.54 2.00 0.04", "I -2.59 -2.39 0.01", "I 2.56 1.98 0.05", "Cu -1.28 -0.20 -4.36", "Cu 0.01 -2.39 -4.34", "Cu 1.29 -0.20 -4.36", "Cu -3.76 -0.19 -4.32", "Cu -1.25 1.25 -2.28", "Cu 0.01 1.97 -4.34", "Cu -5.04 -0.91 -2.34", "Cu -2.51 -2.38 -4.35", "Cu 2.52 -0.93 -2.29", "Cu -3.79 1.26 -2.28", "Cu 0.00 3.45 -2.36", "Cu 2.51 3.44 -2.29", "Cu -3.79 -3.11 -2.29", "Cu -1.26 -3.11 -2.29", "Cu 1.24 -3.11 -2.28", "Cu 2.52 1.98 -4.34", "Cu 3.78 1.26 -2.29", "Cu 3.79 -3.11 -2.30", "Cu -2.52 3.44 -2.29", "Cu 2.52 -2.38 -4.35", "Cu -5.03 -2.39 -4.34", "Cu -6.30 -0.20 -4.32", "Cu -2.51 1.98 -4.34", "Cu 1.28 4.17 -4.33"]}, "run_times": ["the ground state of a slab in VASP, in PBEsol and then RPBE and then r²SCAN (69 atoms): 2,393 s on 16 vCPUs (Intel Xeon).", "a core hole of a slab in VASP, in PBEsol and then RPBE and then r²SCAN, 5 runs (69 atoms): 1,851 to 2,772 s each on 16 vCPUs (AMD EPYC)."]}